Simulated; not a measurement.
{"formula": "BaPdF4", "space_group": "I4/mcm", "property": "a calculation that gave no result", "of": {"calculation": "a core-hole calculation", "settings": {"element": "Pd", "functional": "hse06"}}, "method": {"name": "a core-hole calculation in HSE06, for the crystal as relaxed in r²SCAN", "program": "dft"}, "notes": ["The remaining notes are on the crystal's structure and ground state.", "In our tests on compounds of Rh, Ir, Pd, Pt or Au with oxygen or a halogen, the gap in r²SCAN was typically 30 to 50% narrower than HSE06's, which may itself be too wide."], "structure": {"cell": {"a": 6.181, "c": 10.881}, "sites": [["Ba", "4a", 0, 0, 0.25], ["Pd", "4d", 0, 0.5, 0], ["F", "16l", 0.1611, 0.6611, 0.128]], "relaxed_in": "r²SCAN", "starting_structure": "a calculated one from the Materials Project"}, "ground_state": {"method": "r²SCAN", "program": "dft", "energy_above_hull_meV_per_atom": 0, "magnetic_order": "none"}, "notes_on_the_results": {"notes": ["The DFT code gave no binding energy, since with the hole the supercell's moments or occupations changed by more than it allows for a hole."]}, "run_times": {"this_calculation": ["HSE06 single point (12 atoms, 32 k-points): 8 s on 16 vCPUs (AMD EPYC).", "r²SCAN DFPT permittivity and Born charges with their ground state (12 atoms, 5×5×5 k-mesh, 5×5×5 k-mesh for the density and further k-points of its own for the field's response): 13 s on 16 vCPUs (AMD EPYC).", "pydefect, image-charge correction: 2 s on 4 vCPUs (Intel Xeon).", "HSE06 ΔSCF core-level binding energy from a ground state and a spin-polarised core-hole run, with its final state rejected (48 atoms, 8 k-points): 64 min on 32 vCPUs (AMD EPYC).", "Together these used 34 vCPU-hours."]}}